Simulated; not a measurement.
{"formula": "Mg5Pd2In5", "space_group": "C2/m", "property": "relaxed structure and formation energy", "method": {"name": "r²SCAN", "program": "dft", "known_error": "On alloys and other crystals with few anions or none in our tests, it missed measured formation enthalpies by 0.05 eV per atom and volumes by 1.5% on average. Its competing phases and elements may have used any of our builds. Put on one zero, their energies agreed within 0.13 meV per atom in nine of ten, but about one magnetic run in fifty ended in another state."}, "notes": ["A learned potential took the relaxation's first steps, and DFT finished it. No distortion of lower symmetry was looked for, except any that an order of spins or orbitals brings, so the crystal may be unstable against one.", "The hull is built from a list of measured and predicted phases of these elements, in the same method. Most of those were relaxed by a learned potential and then loosely by DFT, which in a few left the potential's cell as it was.", "In our tests the cohesive energies of 22 transition metals missed by 0.4 eV per atom on average, and a compound carries its elements' errors in proportion.", "The states at the Fermi level are averaged over about 0.1 eV.", "A label such as Mg1 counts that element's sites, in the structure's order.", "The formation energy is relative to hcp Mg, fcc Pd (ferromagnetic in r²SCAN, unlike the real metal; the moments lower that metal by about 10 meV per Pd atom) and tetragonal In.", "Our list of phases has no other structure of this formula, so none was compared."], "structure": {"cell": {"a": 14.16, "b": 4.36, "c": 10.514, "beta": 126.74}, "sites": [["Mg", "2a", 0, 0, 0], ["Mg", "4i", 0.1457, 0, 0.8743], ["Mg", "4i", 0.1628, 0, 0.5024], ["Pd", "4i", 0.3667, 0, 0.9519], ["In", "2d", 0, 0.5, 0.5], ["In", "4i", 0.2539, 0, 0.2376], ["In", "4i", 0.4343, 0, 0.7432]], "relaxed_in": "r²SCAN", "before_relaxation": {"source": "a calculated one from the Alexandria database", "space_group": "C2/m", "cell": {"a": 14.375, "b": 4.472, "c": 10.195, "beta": 126.05}, "sites": [["Mg", "2a", 0, 0, 0], ["Mg", "4i", 0.1415, 0, 0.8612], ["Mg", "4i", 0.1654, 0, 0.5092], ["Pd", "4i", 0.3651, 0, 0.9533], ["In", "2d", 0, 0.5, 0.5], ["In", "4i", 0.252, 0, 0.235], ["In", "4i", 0.4336, 0, 0.7393]]}}, "values": {"formation_energy_eV_per_atom": -0.294, "energy_above_hull_meV_per_atom": 58, "cohesive_energy_eV_per_atom": 2.69, "band_gap_eV": 0.0, "states_at_fermi_level_per_eV_per_atom": 0.36, "unenhanced_sommerfeld_coefficient_mJ_per_K2_per_mol_of_atoms": 0.85, "density_g_per_cm3": 5.8, "volume_Å3_per_atom": 21.67, "magnetic_order": "none", "dimensions_of_bonding": 3, "is_polar": false, "nearest_neighbours_Å": {"Mg–Pd": 2.72, "Pd–In": 2.72, "In–In": 2.87, "Mg–In": 2.9}, "neighbours": {"Mg1": "4 Pd at 2.73 Å, 6 In (2 at 2.90 and 4 at 3.15 Å) and 2 Mg at 3.04 Å", "Mg2": "3 Pd (1 at 2.72 and 2 at 2.92 Å), 3 Mg (1 at 3.04 and 2 at 3.34 Å) and 5 In (1 at 3.15, 2 at 3.19 and 2 at 3.27 Å)", "Mg3": "8 In (7 at 3.01 to 3.16 and 1 at 3.70 Å) and 2 Mg at 3.32 Å", "Pd": "5 Mg (1 at 2.72, 2 at 2.73 and 2 at 2.92 Å) and 4 In (1 at 2.72, 2 at 2.75 and 1 at 2.87 Å)", "In1": "4 In (2 at 2.87 and 2 at 3.20 Å) and 4 Mg at 3.16 Å", "In2": "2 Pd at 2.75 Å, 1 In at 2.87 Å and 7 Mg (6 at 2.90 to 3.19 and 1 at 3.70 Å) [2 more In at 3.54 Å]", "In3": "2 Pd at 2.72 and 2.87 Å, 7 Mg at 3.01 to 3.27 Å and 1 In at 3.20 Å"}, "shortest_distances_of_other_pairs_Å": {"Pd–Pd": 3.27}, "lowest_mixture_of_other_formulas": [{"formula": "Mg5Pd2In4", "space_group": "Pbam", "share_of_atoms": 0.786, "formation_energy_eV_per_atom": -0.38, "structure_is_from": "Alexandria"}, {"formula": "MgPdIn4", "space_group": "I4/mcm", "share_of_atoms": 0.143, "formation_energy_eV_per_atom": -0.306, "structure_is_from": "Alexandria"}, {"formula": "MgIn", "space_group": "P4/mmm", "share_of_atoms": 0.071, "formation_energy_eV_per_atom": -0.136, "structure_is_from": "the Materials Project"}], "energy_above_that_mixture_meV_per_atom": 58}, "notes_on_the_results": {"notes": ["No moments survive from a start with parallel spins."]}, "run_times": {"relaxation_and_ground_state": ["The learned potential PET-MAD, first guess at the structure, which DFT may not use (12 atoms): 18 s on 4 vCPUs (AMD EPYC).", "r²SCAN single point, 2 runs (12 atoms): 8 s (120 k-points, light settings) and 25 s (48 k-points, spin-polarised) on 4 vCPUs (AMD EPYC).", "r²SCAN single point, 2 runs (12 atoms): 9 s (120 k-points, spin-polarised, light settings) and 12 s (400 k-points) on 16 vCPUs (AMD EPYC).", "r²SCAN relaxation, 3 runs (12 atoms): from 19 s (180 k-points, 7 steps) to 44 s (180 k-points, 21 steps) on 16 vCPUs (AMD EPYC), summing to 93 s.", "r²SCAN single point with band energies (12 atoms, 180 k-points, bands at 239 k-points): 16 s on 16 vCPUs (AMD EPYC).", "Together these used 38 vCPU-minutes."]}}